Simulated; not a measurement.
{"formula": "Sr2Ga3Ge", "space_group": "Pmm2", "property": "orbital make-up of the electronic states", "method": {"name": "r²SCAN, with Löwdin's projections of the states", "program": "our DFT code", "known_error": "In our tests on 61 crystals, our DFT code and VASP agreed within 0.05 eV on a centre and 1 point on a share nine times in ten, but another choice of orbitals often changes a share by 10 to 60% of itself, and typically moves a centre by 0.1 eV, or by 0.3 for an early metal's d and 0.7 for a metal's p."}, "notes": ["Our DFT code projects the states on free atoms' orbitals, made orthogonal by Löwdin's method, and our own script averages over energy, so counts and shares are approximate.", "A shell's centre is the mean energy of the middle 80% of its filled states, over all its element's atoms, and its marks are the means around their 10% and 90% points. Its count includes its share of the bonds, so a formally empty shell has one too.", "Energies are from the Fermi level, and states are counted down to −17 eV. A shell may have gaps between its marks, so its centre is a mean and needn't be a level. Weight in a distant band can pull a mark far out, and the centre too.", "Densities of states are of both spins, and are converged to about 5%, except beside narrow peaks and in dips. Those at the Fermi level are averaged over about 0.1 eV, so beside a steep edge they take in its tail.", "The rest of the states lies in shells that aren't named, such as most elements' outer s, or in no orbital, as between the atoms. Most metals' empty p shells aren't projected on, so their neighbours' counts and shares take in part of that weight.", "The empty d shell of Sr is projected on for the shares, and not for the counts.", "The d shell of Sr is wide enough to take in part of the neighbours' states, so its weight at the Fermi level can be too high."], "values": {"filled_shells": {"Ga 4s": {"electrons_per_atom": 1.1, "centre_eV": -6.94, "lower_mark_eV": -9.6, "upper_mark_eV": -3.4}, "Ga 4p": {"electrons_per_atom": 2.6, "centre_eV": -2.6, "lower_mark_eV": -7.4, "upper_mark_eV": -0.6}, "Ge 4s": {"electrons_per_atom": 1.3, "centre_eV": -8.99, "lower_mark_eV": -10.2, "upper_mark_eV": -4.7}, "Ge 4p": {"electrons_per_atom": 3.3, "centre_eV": -2.78, "lower_mark_eV": -6.5, "upper_mark_eV": -1.1}}, "states_at_the_fermi_level_per_eV_per_atom": 0.26, "mean_states_per_eV_per_atom_in_ranges_from_the_fermi_level": {"−1.5 to 0 eV": 0.41, "−0.3 to 0 eV": 0.24, "0 to 0.3 eV": 0.3, "0 to 1.5 eV": 0.36}, "shares_at_the_fermi_level_percent": {"Sr 4d": 47, "Ga 4p": 40, "Ge 4p": 8, "Ga 4s": 1, "Ge 4s": 1, "the rest": 3}, "states_at_the_fermi_level_per_eV_per_atom_of_its_element": {"Sr 4d": 0.36, "Ga 4s": 0.007, "Ga 4p": 0.2, "Ge 4s": 0.013, "Ge 4p": 0.13}}, "structure": {"cell": {"a": 4.294, "b": 4.747, "c": 7.415}, "sites": [["Sr", "1a", 0, 0, 0], ["Sr", "1c", 0.5, 0, 0.4953], ["Ga", "1b", 0, 0.5, 0.3364], ["Ga", "1b", 0, 0.5, 0.6683], ["Ga", "1d", 0.5, 0.5, 0.8256], ["Ge", "1d", 0.5, 0.5, 0.1612]], "relaxed_in": "r²SCAN", "starting_structure": "a calculated one from the Alexandria database"}, "ground_state": {"method": "r²SCAN", "program": "our DFT code", "energy_above_hull_meV_per_atom": 5, "magnetic_order": "none"}, "notes_on_the_results": {"notes": ["Within 1.5 eV of the Fermi level the density of states, per eV and atom and averaged over about 0.1 eV, is highest (0.60) at the lower end of that range. Within 1.5 eV of the Fermi level it is lowest (0.24) at −0.15 eV.", "The remaining notes are on the crystal's structure and ground state.", "The crystal lies 5 meV per atom above another structure of this formula, one from OQMD in space group Fmmm."]}, "run_times": {"this_property": ["Our DFT code, r²SCAN single point with density of states, 2 runs (6 atoms, 320 k-points, 1,890-point k-mesh for the density of states): 33 to 35 s each on 16 vCPUs.", "Of these, the runs added for the analysis of the shells (methods run: r²SCAN) used 8.8 vCPU-minutes.", "Of these, the runs added for the analysis of the Fermi level (methods run: r²SCAN) used 9.3 vCPU-minutes.", "A calculation may also rest on runs that weren't added for it."]}}